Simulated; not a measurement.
{"formula": "PdPt3Te8", "space_group": "C2/m", "property": "plasma frequency and Fermi velocity", "method": {"name": "r²SCAN+rVV10", "program": "The DFT code and BoltzTraP2 26.3.1", "known_error": "In our tests on 28 metals, its plasma frequencies missed the measured ones by 13% in the median and were mostly too high, most of all in the magnets Fe and FeSn, at 1.7 and 2.6 times the measured."}, "notes": ["BoltzTraP2 interpolated the bands from 1433 irreducible k-points. The sums over the Fermi surface are at 300 K, without spin–orbit coupling. The plasma frequency is Drude's, unscreened. All electrons are taken to have one mean free path λ, which isn't calculated. Correlations that make electrons heavier are left out."], "structure": {"cell": {"a": 10.484, "b": 8.088, "c": 8.743, "beta": 126.67}, "sites": [["Pd", "2a", 0, 0, 0], ["Pt", "2b", 0, 0.5, 0], ["Pt", "4f", 0.25, 0.25, 0.5], ["Te", "4i", 0.0355, 0, 0.3398], ["Te", "4i", 0.4615, 0, 0.6654], ["Te", "8j", 0.2122, 0.2501, 0.1669]], "relaxed_in": "r²SCAN+rVV10", "starting_structure": "a calculated one from the Alexandria database"}, "values": {"plasma_frequency_eV": 3.87, "rms_fermi_velocity_1e5_m_per_s": 5.78, "resistivity_times_mean_free_path_1e-16_ohm_m2": 21.0, "lowest_plasma_frequency_eV": 3.54, "highest_plasma_frequency_eV": 4.12, "resistivity_times_mean_free_path_along_best_axis_1e-16_ohm_m2": 20.1, "resistivity_times_mean_free_path_along_worst_axis_1e-16_ohm_m2": 23.1}, "ground_state": {"method": "r²SCAN+rVV10", "program": "dft", "energy_above_hull_meV_per_atom": 1, "magnetic_order": "none"}, "notes_on_the_results": {"notes": ["The plasma frequency is 4.12 eV along b, 3.92 at 7° from the normal to the ab plane and 3.54 at 7° from a, with a root mean square of 3.87. On their own k-mesh, these sums have 0.42 states per eV and atom at the Fermi level.", "The resistivity times λ is 20.1 × 10⁻¹⁶ Ω m² along b, 20.2 at 9° from the normal to the ab plane and 23.1 at 9° from a, with a harmonic mean of 21.0."]}, "run_times": {"this_property": ["r²SCAN+rVV10 single point with band energies, 8 runs (12 atoms, 150 k-points): from 11 s (bands at 72 k-points) to 45 s (bands at 716 k-points) on 16 vCPUs (AMD EPYC), summing to 4.7 min.", "BoltzTraP2, band interpolation and Boltzmann transport, 4 runs (12 atoms, 7 bands): from 6 s (72 irreducible k-points) to 15 s (1,433 irreducible k-points) on 4 vCPUs (AMD EPYC), summing to 35 s.", "Together these used 78 vCPU-minutes."]}}